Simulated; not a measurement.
{"formula": "NaMgFeF6", "space_group": "P321", "property": "magnetic ground state among collinear orders", "method": {"name": "r²SCAN+U (U = 2.5 eV on Fe)", "program": "dft", "known_error": "On oxides and halides with a U in our tests, it told rightly whether a magnet has a net moment or is an antiferromagnet in 158 of 184, missed measured ordered moments by 0.3 μB on average, and gave an order to 10 of 11 that really have none. Its competing phases and elements may have used any of our builds. Put on one zero, their energies agreed within 0.13 meV per atom in nine of ten, but about one magnetic run in fifty ended in another state."}, "notes": ["The moments are spins alone, and a site's is that within a sphere whose radius is about 0.4 of its atom's shortest bond.", "A label such as Fe1 counts that element's sites, in the structure's order.", "In our tests on five chlorides and bromides, the gap in r²SCAN with a U was up to 1.5 eV too narrow. We have tested no fluoride, whose gap may be several eV too narrow."], "caution": "Some of these results are doubtful; see the notes after them.", "structure": {"cell": {"a": 8.838, "c": 4.859}, "sites": [["Na", "3e", 0.3662, 0, 0], ["Mg", "3f", 0.6962, 0, 0.5], ["Fe", "1a", 0, 0, 0], ["Fe", "2d", "1/3", "2/3", 0.5001], ["F", "6g", 0.0981, 0.8925, 0.7656], ["F", "6g", 0.1237, 0.5934, 0.716], ["F", "6g", 0.2208, 0.7704, 0.2877]], "relaxed_in": "r²SCAN+U (U = 2.5 eV on Fe)", "starting_structure": "a guess, made by putting other elements into another crystal's structure, and relaxing or resizing it with learned potentials"}, "values": {"magnetic_order": "ferromagnetic", "kind_of_order_is_decided_in_this_method": false, "net_moment_μB_per_formula_unit": 5.0, "magnetisation_T": 0.53, "site_moments_μB": {"Fe1": 4.11, "Fe2": 4.09, "F1": 0.09, "F2": 0.09, "F3": 0.09}, "list_of_orders": [{"order": "spins opposed in all of the Fe1–Fe1 pairs at 4.86 Å, all of the Fe2–Fe2 pairs at 5.10 Å and half of the Fe1–Fe2 pairs at 5.65 Å", "energy_meV_per_magnetic_atom": -0.1}, {"order": "spins opposed in all of the Fe1–Fe1 pairs at 4.86 Å, 1/3 of the Fe2–Fe2 pairs at 5.10 Å and half of the Fe1–Fe2 pairs at 5.65 Å", "energy_meV_per_magnetic_atom": -0.1}, {"order": "spins opposed in all of the Fe1–Fe1 pairs at 4.86 Å, none of the Fe2–Fe2 pairs at 5.10 Å and half of the Fe1–Fe2 pairs at 5.65 Å", "energy_meV_per_magnetic_atom": -0.1}, {"order": "parallel spins", "energy_meV_per_magnetic_atom": 0}]}, "ground_state": {"method": "r²SCAN+U", "program": "dft", "energy_above_hull_meV_per_atom": 5}, "notes_on_the_results": {"notes": ["By their coarse meshes of k-points, the list's energies can be several meV off.", "The lowest orders that were compared lie within 1 meV per magnetic atom of each other, so in this method the crystal would order only below about 10 K, if at all, unless other pairs of spins couple more strongly.", "The magnetic order is undecided, since the lowest states are too close to rank with confidence. One of them has opposed spins and no net moment, and the values are for another.", "No state is clearly lower than this one, of those found from 11 collinear starts. The list's distances and energies, per Fe, are from rougher runs with fewer k-points, on the structure relaxed from parallel spins. With the full k-points, and relaxed only where that promised a gain, the best other state lies 0.1 meV per Fe lower. That is so slight that parallel spins are shown by convention. The list leaves out further states, from 0.0 up."]}}